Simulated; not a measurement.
{"formula": "ScTiIrZn", "space_group": "F-43m", "property": "relaxed structure and formation energy", "method": {"name": "r²SCAN", "program": "dft", "known_error": "On alloys and other crystals with few anions or none in our tests, it missed measured formation enthalpies by 0.05 eV per atom and volumes by 1.5% on average. Its competing phases and elements may have used any of our builds. Put on one zero, their energies agreed within 0.13 meV per atom in nine of ten, but about one magnetic run in fifty ended in another state."}, "notes": ["A learned potential took the relaxation's first steps, and DFT finished it. No distortion of lower symmetry was looked for, except any that an order of spins or orbitals brings, so the crystal may be unstable against one.", "The values with spin–orbit coupling rest on a further run, with no atom moved. All the others leave it out.", "The hull is built from a list of measured and predicted phases of these elements, in the same method. Most of those were relaxed by a learned potential and then loosely by DFT, which in a few left the potential's cell as it was.", "In our tests the cohesive energies of 22 transition metals missed by 0.4 eV per atom on average, and a compound carries its elements' errors in proportion.", "The states at the Fermi level are averaged over about 0.1 eV.", "Our list of phases has no other structure of this formula, so none was compared."], "values": {"formation_energy_eV_per_atom": -0.654, "energy_above_hull_meV_per_atom": 72, "cohesive_energy_eV_per_atom": 4.98, "band_gap_eV": 0.0, "states_at_fermi_level_per_eV_per_atom": 0.49, "unenhanced_sommerfeld_coefficient_mJ_per_K2_per_mol_of_atoms": 1.15, "density_g_per_cm3": 9.0, "volume_Å3_per_atom": 16.17, "magnetic_order": "none", "formation_energy_with_spin_orbit_eV_per_atom": -0.654, "band_gap_with_spin_orbit_eV": 0.0, "states_at_fermi_level_with_spin_orbit_per_eV_per_atom": 0.52, "dimensions_of_bonding": 3, "is_polar": false, "nearest_neighbours_Å": {"Sc–Ir": 2.76, "Sc–Zn": 2.76, "Ti–Ir": 2.76}, "neighbours": {"Sc": "4 Ir at 2.76 Å, 4 Zn at 2.76 Å and 6 Ti at 3.19 Å", "Ti": "4 Ir at 2.76 Å, 4 Zn at 2.76 Å and 6 Sc at 3.19 Å", "Ir": "4 Sc at 2.76 Å, 4 Ti at 2.76 Å and 6 Zn at 3.19 Å", "Zn": "4 Sc at 2.76 Å, 4 Ti at 2.76 Å and 6 Ir at 3.19 Å"}, "lowest_mixture_of_other_formulas": [{"formula": "Sc4Ir3Zn", "space_group": "R-3m", "share_of_atoms": 0.4, "formation_energy_eV_per_atom": -0.968, "structure_is_by_analogy": true}, {"formula": "Ti2Ir", "space_group": "I4/mmm", "share_of_atoms": 0.3, "formation_energy_eV_per_atom": -0.781, "structure_is_by_analogy": true}, {"formula": "ScZn2", "space_group": "P6/mmm", "share_of_atoms": 0.15, "formation_energy_eV_per_atom": -0.407, "structure_is_by_analogy": true}, {"formula": "TiZn2", "space_group": "P6_3/mmc", "share_of_atoms": 0.15, "formation_energy_eV_per_atom": -0.29, "structure_is_from": "the Materials Project"}], "energy_above_that_mixture_meV_per_atom": 72}, "structure": {"cell": {"a": 6.372}, "sites": [["Sc", "4a", 0, 0, 0], ["Ti", "4b", 0.5, 0.5, 0.5], ["Ir", "4c", 0.25, 0.25, 0.25], ["Zn", "4d", 0.75, 0.75, 0.75]], "relaxed_in": "r²SCAN", "before_relaxation": {"source": "a calculated one from the Alexandria database", "space_group": "F-43m", "cell": {"a": 6.407}, "sites": [["Sc", "4a", 0, 0, 0], ["Ti", "4b", 0.5, 0.5, 0.5], ["Ir", "4c", 0.25, 0.25, 0.25], ["Zn", "4d", 0.75, 0.75, 0.75]]}}, "notes_on_the_results": {"notes": ["The formation energy is relative to hcp Sc (ferromagnetic in r²SCAN, unlike the real metal; the moments lower that metal by about 40 meV per Sc atom), ω-Ti (lower in r²SCAN than its usual form), fcc Ir and hcp Zn.", "No lower state came from starting with parallel or opposed spins."]}, "run_times": {"relaxation_and_ground_state": ["The learned potential PET-MAD, first guess at the structure, which DFT may not use (4 atoms): 13 s on 4 vCPUs (AMD EPYC).", "r²SCAN single point, 7 runs: from 5 s (4 atoms, 8×8×8 k-mesh, spin-polarised, light settings) to 46 s (8 atoms, 256 k-points, spin-polarised, light settings) on 4 vCPUs (AMD EPYC), summing to 91 s.", "r²SCAN relaxation, 2 runs (4 atoms): 10 s (9×9×9 k-mesh, 5 steps) and 15 s (15×15×15 k-mesh, 4 steps) on 4 vCPUs (AMD EPYC).", "r²SCAN single point with band energies (4 atoms, 9×9×9 k-mesh, bands at 132 k-points): 10 s on 4 vCPUs (AMD EPYC).", "r²SCAN single point with density of states (4 atoms, 13×13×13 k-mesh): 10 s on 4 vCPUs (AMD EPYC).", "r²SCAN+SOC single point with density of states (4 atoms, 13×13×13 k-mesh): 12 s on 16 vCPUs (AMD EPYC).", "Together these used 13 vCPU-minutes."]}}